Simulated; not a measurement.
{"material": "amorphous As₅Te₇₈S₁₁Se₆", "nominal_atomic_percent": {"As": 5.0, "S": 11.0, "Se": 6.0, "Te": 78.0}, "how_its_cells_were_made": "A learned potential (a NEP) cooled 6 melts of about 100 atoms (starting temperature 1200 K) at 0.7 K/ps, under 0.3 GPa, and another, PET-MAD, annealed them. VASP, in r²SCAN+rVV10 without spin, then relaxed each glass's atoms and volume at 0 K. The melts were cooled under a load, which was chosen to bring six trial glasses near their measured densities. So fast a quench leaves more disorder than a real glass has, and the composition may really crystallise or unmix.", "cells": 6, "density": {"method": "The volume that VASP's r²SCAN+rVV10 gave after the learned potential's quench.", "known_error": "It was about 4% under the measured density in 32 chalcogenide glasses and films.", "g_per_cm3": 5.36}, "thermal_conductivity": {"method": "Calculated by the harmonic theory of Allen and Feldman, in r²SCAN+rVV10 without spin, by our plane-wave PAW DFT code. That relaxed each cell's atoms again at its volume, to 0.003 eV/Å, and found its force constants by perturbation theory, at 300 eV and Γ. They were interpolated to 4×4×4 wavevectors. The long-ranged forces of the Born charges are left out in every cell, and the levels there are smeared by 0.05 eV. A mode's diffusivity sums its couplings to the others by the heat flux, and we gave that sum's delta function a Gaussian's standard deviation of 0.26 to 0.28 meV, which is four spacings of the lower half of the modes. The modes have Bose–Einstein statistics, and the structure is frozen at every temperature. Anharmonicity, the long free paths of sound waves, any electrons' heat and a film's interfaces are left out.", "known_error": "It usually reads low, and it failed its check on changes. For about 35 chalcogenide glasses and films at room temperature, it gave a median of about 0.75 of the measured value, and 0.6 to 1.15 for eight in ten. Most bulk selenides read about 0.7, as did Ge₂Sb₂Te₅, the best-measured film, while one laboratory's films and two Te-rich glasses mostly read high. It followed the changes among bulk Ge–Ga–Se glasses, but among like tellurides it did worse than assuming none. Other temperatures are unchecked, and many such glasses soften or crystallise below 600 K.", "numerical_tests": "In tests on about ten chalcogenide cells, another k-point moved the value at 300 K by up to 4%, and the recommended 500 eV by about 1% at most. Leaving out the Born charges' forces lowered it by 2 to 6%. VASP's force constants, with our own sum, gave 7% more in one cell. Twice the atoms moved GeSe₂'s by −1 ± 3%.", "cautions": ["Some of these results are doubtful; see the notes after them."], "at_300_k_w_per_m_k": 0.141, "its_standard_error_over_the_cells": 0.002, "by_cell_at_300_k_w_per_m_k": {"1": 0.135, "2": 0.137, "3": 0.143, "4": 0.144, "5": 0.147, "6": 0.141}, "thermal_diffusivity_at_300_k_mm2_per_s": 0.122, "by_temperature_w_per_m_k": {"100 K": 0.134, "150 K": 0.138, "200 K": 0.14, "250 K": 0.141, "300 K": 0.141, "400 K": 0.142, "500 K": 0.142, "600 K": 0.142}, "notes_on_the_results": {"cautions": ["In cells 1, 2, 4 and 6, some interpolated modes away from Γ are imaginary, and are left out.", "Cell 2: Its response to a field was very uneven, or off by over 10% by the program's estimate, so it was run again without the field."]}}, "minimum_thermal_conductivity": {"method": "Cahill and Pohl's formula, for comparison, with the speeds of sound from Voigt's averages of VASP's r²SCAN+rVV10 elastic constants. For those a learned potential proposed how the ions follow a strain.", "known_error": "It reads high. For about 35 chalcogenides, the value at 300 K was a median 1.3 times the measured one, and 1.1 to 2.1 for eight in ten. Such cells' Young's moduli average about 14% under the measured ones, so the speeds are probably a little low.", "longitudinal_and_transverse_speeds_km_per_s": [2.14, 1.13], "at_300_k_w_per_m_k": 0.23, "at_high_temperature_w_per_m_k": 0.23}, "thermodynamics": {"method": "Our harmonic sums over the same r²SCAN+rVV10 modes of our DFT code, at constant volume.", "known_error": "They weren't checked against measurements. They leave out anharmonicity, expansion, the glass transition and the configurational entropy.", "heat_capacity_j_per_g_k": {"100 K": 0.181, "150 K": 0.201, "200 K": 0.209, "250 K": 0.214, "300 K": 0.217, "400 K": 0.22, "500 K": 0.221, "600 K": 0.222}, "vibrational_entropy_at_300_k_j_per_k_and_mole_of_atoms": 49.0, "zero_point_energy_mev_per_atom": 19.5}, "vibrations": {"method": "Our sums over the same harmonic r²SCAN+rVV10 modes and Allen–Feldman diffusivities of our DFT code, with the cells pooled. A participation ratio is 1 where all atoms share a mode's energy equally.", "known_error": "They weren't checked against measurements. In four cells of various glasses, VASP's wavenumbers agreed within about 5 cm⁻¹ (root mean square). So small a cell describes the lowest band poorly, and overstates a localised mode's participation ratio.", "columns": ["per cent of the modes", "their mean diffusivity in mm²/s", "per cent of the conductivity at 300 K", "their mean participation ratio at Γ"], "by_wavenumber_per_cm": {"0 to 50": [25.4, 0.266, 57.2, 0.46], "50 to 100": [33.0, 0.122, 33.7, 0.39], "100 to 150": [18.9, 0.041, 6.4, 0.18], "150 to 200": [14.5, 0.021, 2.5, 0.12], "200 to 250": [2.2, 0.009, 0.2, 0.03], "250 to 300": [2.1, 0.001, 0.0, 0.02], "300 to 350": [2.2, 0.001, 0.0, 0.03], "350 to 400": [1.4, 0.0, 0.0, 0.03], "400 to 450": [0.1, 0.0, 0.0, 0.01], "450 to 500": [0.3, 0.0, 0.0, 0.02]}}, "run_times": ["r²SCAN+rVV10 relaxation, perturbation theory and Allen–Feldman sums in our DFT code, 6 runs (97 to 102 atoms): 981 to 3,384 s each on 16 vCPUs (AMD EPYC).", "r²SCAN+rVV10 relaxation, perturbation theory with a field and Allen–Feldman sums in our DFT code (102 atoms): 3,913 s on 16 vCPUs (AMD EPYC)."]}